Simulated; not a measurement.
{"formula": "CaNiPuS3", "space_group": "Cmcm", "property": "Bader charges", "method": {"name": "r²SCAN, with Bader's analysis of the density", "program": "our DFT code", "known_error": "In our tests on over 100 crystals, our DFT code's and VASP's mean charges of an element differed by 0.01 e in the median, and by about 0.3 e at most, in perchlorates, where our DFT code's match a calculation with all the electrons."}, "notes": ["A Bader charge is not an oxidation state: in a salt it's usually smaller, and in an alloy it also counts how the atoms share the space.", "Our own script averages the atoms' charges, and gives any maximum of the density on a bond between two like atoms of a non-metal or metalloid to those atoms.", "Electrons between the atoms, as in an electride, count as an atom's unless the density has a maximum there.", "The values leave out spin–orbit coupling.", "The remaining notes are on the crystal's structure and ground state.", "A partly filled 5f shell has several states in r²SCAN, and a calculation can end in one that is up to 0.1 eV per atom above the lowest, with another gap and another ranking of the magnetic orders. In our tests, r²SCAN's volumes for metals with moments on plutonium ran from 6% too small to 10% too large.", "The ground state's moments on plutonium are the spins alone, without the orbital moments that spin–orbit coupling brings. The real moments on plutonium, and their order, may be quite different, and in many such metals they vanish.", "DFT can miss strong correlation in the 5f bands of plutonium, so the real states at the Fermi level may be quite different.", "Without a U, r²SCAN can turn an insulating sulfide or selenide with moments into a metal, as r²SCAN did GaV₄S₈ in our tests, though most such metals had no gap in HSE06 either.", "r²SCAN can give a metal moments that are too large, or that the real one lacks, and can choose the wrong order."], "caution": "The crystal's structure or ground state is in some doubt; see the notes after the results.", "structure": {"cell": {"a": 3.81, "b": 12.565, "c": 10.227}, "sites": [["Ca", "4c", 0, 0.2507, 0.25], ["Ni", "4c", 0, 0.5224, 0.25], ["Pu", "4a", 0, 0, 0], ["S", "4c", 0, 0.9197, 0.25], ["S", "8f", 0, 0.3581, 0.5829]], "relaxed_in": "r²SCAN", "starting_structure": "a calculated one from the Alexandria database"}, "values": {"mean_charges_e": {"Ca": 1.53, "Ni": 0.3, "Pu": 1.77, "S": -1.2}, "mean_basin_volumes_Å3": {"Ca": 13.7, "Ni": 12.9, "Pu": 18.9, "S": 25.6}}, "ground_state": {"method": "r²SCAN", "program": "our DFT code", "energy_above_hull_meV_per_atom": 65, "magnetic_order": "ferrimagnetic", "kind_of_order_is_decided_in_this_method": false}, "notes_on_the_results": {"notes": ["The remaining notes are on the crystal's structure and ground state.", "The magnetic order is undecided, since the lowest states are too close to rank with confidence.", "Spin–orbit coupling takes the ground state's density of states at the Fermi level from 0.57 to 0.69 per eV per atom."]}, "run_times": {"this_property": ["Our DFT code, r²SCAN single point with Bader charges (12 atoms, 432 k-points, spin-polarised): 2.1 min on 16 vCPUs (Intel Xeon)."]}}